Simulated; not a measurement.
{"formula": "K3Ce2HfSe6", "space_group": "C2/m", "property": "altermagnetism and spin splitting", "method": {"name": "r²SCAN+rVV10", "program": "dft", "known_error": "Its classing of a given order agreed with a second analysis for all 137 antiferromagnets in our tests, so it is as sure as the calculated order and structure."}, "notes": ["These values belong to the calculated collinear order, which may well not be the real one, and another order would have others.", "The values leave out spin–orbit coupling.", "The remaining notes are on the crystal's structure and ground state.", "r²SCAN leaves the 4f electron of trivalent Ce at the Fermi level, which can make an insulator a metal. A partly filled 4f shell has several states in r²SCAN, and a calculation can end in one that is up to 0.1 eV per atom above the lowest.", "r²SCAN+rVV10 can give a metal moments that are too large, or that the real one lacks, and can choose the wrong order."], "caution": "The crystal's structure or ground state is in some doubt; see the notes after the results.", "structure": {"cell": {"a": 7.277, "b": 12.605, "c": 7.949, "beta": 107.88}, "sites": [["K", "2a", 0, 0, 0], ["K", "4g", 0, 0.3276, 0], ["Ce", "4h", 0, 0.166, 0.5], ["Hf", "2d", 0, 0.5, 0.5], ["Se", "4i", 0.264, 0, 0.7108], ["Se", "8j", 0.2236, 0.3462, 0.7094]], "relaxed_in": "r²SCAN+rVV10", "starting_structure": "a calculated one from the Alexandria database"}, "values": {"is_altermagnet": false, "largest_spin_moment_within_a_sphere_μB": 1.1}, "ground_state": {"method": "r²SCAN+rVV10", "program": "dft", "energy_above_hull_meV_per_atom": 43, "magnetic_order": "antiferromagnetic", "kind_of_order_is_decided_in_this_method": false}, "notes_on_the_results": {"notes": ["In the calculated order, spins are parallel out to 7.28 Å, and opposed in all of the Ce–Ce pairs at 7.95 Å and in none at 8.39 Å. The real crystal's pattern can be another.", "It isn't an altermagnet, since a translation takes one spin's atoms to the other's, which makes the two spins' bands the same at every k-point. None of the orders that were searched is one.", "The remaining notes are on the crystal's structure and ground state.", "The magnetic order is undecided, since the lowest states are too close to rank with confidence.", "The ground state's Fermi level lies about 0.3 eV above a gap of about 0.3 eV, with 2 electrons between them for every 24 atoms."]}}